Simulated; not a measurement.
{"formula": "CdTaO3F", "space_group": "P2_1/m", "property": "Bader charges", "method": {"name": "r²SCAN, with Bader's analysis of the density", "program": "our DFT code", "known_error": "In our tests on over 100 crystals, our DFT code's and VASP's mean charges of an element differed by 0.01 e in the median, and by about 0.3 e at most, in perchlorates, where our DFT code's match a calculation with all the electrons."}, "notes": ["Sites are numbered by element in the order of the structure's list, and are given only where an element's atoms differ by 0.05 e or more.", "A Bader charge is not an oxidation state: in a salt it's usually smaller, and in an alloy it also counts how the atoms share the space.", "Our own script averages the atoms' charges, and gives any maximum of the density on a bond between two like atoms of a non-metal or metalloid to those atoms.", "The values leave out spin–orbit coupling.", "The remaining notes are on the crystal's structure and ground state.", "In a wide-gap oxide of Ti, V, Nb, Ta, Mo or W, the gap in r²SCAN is typically 0 to 15% below the measured edge of absorption, by our tests."], "structure": {"cell": {"a": 6.642, "b": 3.766, "c": 7.044, "beta": 110.05}, "sites": [["Cd", "2e", 0.1266, 0.25, 0.2092], ["Ta", "2e", 0.3468, 0.25, 0.7946], ["O", "2e", 0.1063, 0.25, 0.8841], ["O", "2e", 0.2121, 0.25, 0.5288], ["O", "2e", 0.5765, 0.25, 0.1323], ["F", "2e", 0.6474, 0.25, 0.7617]], "relaxed_in": "r²SCAN", "starting_structure": "a calculated one from the Open Quantum Materials Database"}, "values": {"mean_charges_e": {"Cd": 1.43, "Ta": 2.99, "O": -1.21, "F": -0.78}, "charges_of_unlike_sites_e": {"O1": -1.23, "O2": -1.11, "O3": -1.3}, "mean_basin_volumes_Å3": {"Cd": 14.8, "Ta": 9.6, "O": 14.9, "F": 13.7}}, "ground_state": {"method": "r²SCAN", "program": "our DFT code", "energy_above_hull_meV_per_atom": 24, "magnetic_order": "none"}, "notes_on_the_results": {"notes": ["The remaining notes are on the crystal's structure and ground state.", "The crystal's relaxation began in space group P-1 with 12 atoms in the primitive cell, and ended within 0.03 Å of the higher symmetry of space group P2_1/m."]}, "run_times": {"this_property": ["Our DFT code, r²SCAN single point with Bader charges (12 atoms, 240 k-points): 14 s on 16 vCPUs (Intel Xeon)."]}}